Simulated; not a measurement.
{"formula": "C16H12Cl2HgN4O2", "space_group": "P-1", "property": "effective masses", "method": {"name": "r²SCAN+rVV10 without spin–orbit coupling or phonons, as the bare bands' conductivity masses, averaged over each edge's carriers at 300 K", "program": "The DFT code and BoltzTraP2 26.3.1"}, "notes": ["A carrier's mass is the harmonic mean over directions.", "The distance to the next band is the least at one k-point, among the states within 0.1 eV of the edge.", "Values are capped at 50 mₑ. A heavier mass is only rough, and the interpolation's noise can make it far too light.", "Coordinates of k are in the reciprocal axes of the conventional cell.", "The remaining notes are on the crystal's structure and ground state.", "In a crystal of molecules, the gap in r²SCAN+rVV10 was typically 35 to 45% narrower than by G₀W₀ in our tests."], "caution": "The crystal's structure or ground state is in some doubt; see the notes after the results.", "values": {"electron_mass_mₑ": 3.1, "electron_masses_by_direction_mₑ": {"at 26° from a": 1.7, "at 7° from [110]": 2.6, "normal to the ab plane": "over 50"}, "electron_density_of_states_mass_mₑ": 3.1, "effective_density_of_conduction_states_at_300_K_per_cm3": 1.3e+20, "conduction_bottom_at": "Γ", "distance_to_the_next_conduction_band_eV": 0.07, "hole_mass_mₑ": 5.3, "hole_masses_by_direction_mₑ": {"along a": 2.1, "at 4° from the normal to the ac plane": 14, "at 4° from c": "over 50"}, "hole_density_of_states_mass_mₑ": 5.6, "effective_density_of_valence_states_at_300_K_per_cm3": 3.3e+20, "valence_top_at": "zone-boundary point k = (0.5, 0, −0.5)", "distance_to_the_next_valence_band_eV": 0.04}, "structure": {"cell": {"a": 3.819, "b": 7.923, "c": 13.275, "alpha": 94.04, "beta": 92.89, "gamma": 98.09}, "sites": [["Hg", "1a", 0, 0, 0], ["C", "2i", 0.1228, 0.5167, 0.2327], ["C", "2i", 0.0763, 0.6661, 0.1898], ["C", "2i", 0.0576, 0.2036, 0.7537], ["C", "2i", -0.0389, 0.5054, 0.6671], ["C", "2i", 0.2406, 0.9383, 0.7429], ["C", "2i", 0.146, 0.2288, 0.6532], ["C", "2i", 0.0956, 0.3799, 0.6099], ["C", "2i", 0.3497, 0.9557, 0.6401], ["O", "2i", 0.494, 0.8458, 0.5924], ["N", "2i", 0.1052, 0.0541, 0.7958], ["N", "2i", 0.2856, 0.1021, 0.5999], ["H", "2i", -0.0816, 0.6228, 0.6344], ["H", "2i", 0.2291, 0.4173, 0.1889], ["H", "2i", 0.1431, 0.6855, 0.1128], ["H", "2i", 0.2836, 0.8219, 0.7771], ["H", "2i", 0.1687, 0.3968, 0.5331], ["H", "2i", 0.3651, 0.1218, 0.5272], ["Cl", "2i", 0.4575, 0.2335, 0.0389]], "relaxed_in": "r²SCAN+rVV10", "starting_structure": "a measured one from the Crystallography Open Database"}, "ground_state": {"method": "r²SCAN+rVV10", "program": "dft", "energy_above_hull_meV_per_atom": 230, "magnetic_order": "none"}, "notes_on_the_results": {"notes": ["Electrons, whose edge lies at Γ: 1.72 mₑ at 26° from a, 2.65 at 7° from [110] and 54 normal to the ab plane, with a harmonic mean of 3.07. Their density-of-states mass, with all bands and valleys, is 3.06 mₑ. At the edge's own wavevector, the next band lies 0.10 eV higher. Among the states within 0.1 eV of the edge, that vertical distance falls to about 0.07 eV.", "Holes, whose edge lies at the zone-boundary point k = (0.5, 0, −0.5): 2.06 mₑ along a, 13.6 at 4° from the normal to the ac plane and 120 at 4° from c, with a harmonic mean of 5.29. Their density-of-states mass, with all bands and valleys, is 5.57 mₑ. At the edge's own wavevector, the next band lies 0.07 eV lower. Among the states within 0.1 eV of the edge, that vertical distance falls to about 0.04 eV.", "The remaining notes are on the crystal's structure and ground state.", "The crystal's relaxation moved far from the starting structure.", "Its volume ends 5% smaller and its cell's b ends 8% shorter than in the measured structure from which it began. The calculation leaves out thermal and zero-point expansion."], "on_the_method": {"known_error": "We have no test on crystals of molecules or on bands as narrow as its electrons' and holes', whose masses depend strongly on the functional, and whose real carriers often hop as small polarons."}}, "run_times": {"this_property": ["r²SCAN+rVV10 single point with band energies, 4 runs (37 atoms, 24 k-points): from 25 s (bands at 83 k-points) to 70 s (bands at 292 k-points) on 16 vCPUs (Intel Xeon), summing to 2.9 min.", "BoltzTraP2, band interpolation and Boltzmann transport (37 atoms, 4 bands, 335 irreducible k-points): 2 s on 4 vCPUs (AMD EPYC).", "Together these used 46 vCPU-minutes."]}}